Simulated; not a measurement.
{"formula": "Ba2CuAu6Si", "space_group": "R-3m", "property": "plasma frequency and Fermi velocity", "method": {"name": "r²SCAN", "program": "The DFT code and BoltzTraP2 26.3.1", "known_error": "In our tests on 28 metals, its plasma frequencies missed the measured ones by 13% in the median and were mostly too high, most of all in the magnets Fe and FeSn, at 1.7 and 2.6 times the measured."}, "notes": ["BoltzTraP2 interpolated the bands from 1902 irreducible k-points. The sums over the Fermi surface are at 300 K, without spin–orbit coupling. The plasma frequency is Drude's, unscreened. All electrons are taken to have one mean free path λ, which isn't calculated. Correlations that make electrons heavier are left out."], "values": {"plasma_frequency_eV": 4.2, "rms_fermi_velocity_1e5_m_per_s": 5.99, "resistivity_times_mean_free_path_1e-16_ohm_m2": 18.2, "lowest_plasma_frequency_eV": 3.12, "highest_plasma_frequency_eV": 4.65, "resistivity_times_mean_free_path_along_best_axis_1e-16_ohm_m2": 15.1, "resistivity_times_mean_free_path_along_worst_axis_1e-16_ohm_m2": 30.7}, "structure": {"cell": {"a": 6.716, "c": 17.973}, "sites": [["Ba", "6c", 0, 0, 0.2826], ["Cu", "3a", 0, 0, 0], ["Au", "18h", 0.143, 0.857, 0.1078], ["Si", "3b", 0, 0, 0.5]], "relaxed_in": "r²SCAN", "starting_structure": "a calculated one from the Alexandria database"}, "ground_state": {"method": "r²SCAN", "program": "dft", "energy_above_hull_meV_per_atom": 33, "magnetic_order": "none"}, "notes_on_the_results": {"notes": ["The plasma frequency is 4.65 eV in the ab plane and 3.12 along c, with a root mean square of 4.20. On their own k-mesh, these sums have 0.44 states per eV and atom at the Fermi level.", "The resistivity times λ is 15.1 × 10⁻¹⁶ Ω m² in the ab plane and 30.7 along c, with a harmonic mean of 18.2.", "The remaining notes are on the crystal's structure and ground state.", "The crystal's relaxation began in space group C2/m with 10 atoms in the primitive cell, and ended within 0.03 Å of the higher symmetry of space group R-3m."]}, "run_times": {"this_property": ["r²SCAN single point with band energies, 8 runs (10 atoms, 192 k-points): from 15 s (bands at 95 k-points) to 46 s (bands at 951 k-points) on 16 vCPUs (AMD EPYC), summing to 4.4 min.", "BoltzTraP2, band interpolation and Boltzmann transport, 4 runs (10 atoms, 5 bands): from 5 s (95 irreducible k-points) to 17 s (1,902 irreducible k-points) on 4 vCPUs (Intel Xeon), summing to 33 s.", "Together these used 72 vCPU-minutes."]}}